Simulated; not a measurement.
{"formula": "Rb3La(PO4)2", "space_group": "P-3m1", "property": "refractive index and optical absorption", "method": {"name": "r²SCAN by independent particles, moved to HSE06's gap, without excitons, local fields, phonons or spin–orbit coupling", "program": "dft", "known_error": "In our tests on 54 crystals with direct gaps over 1.2 eV, it missed the refractive index measured below the gap by 3% on average, while Abbe numbers were about a quarter too high, and absorption near the edge was often only half the measured."}, "notes": ["r²SCAN misplaces the f levels of La, so the transitions from or to them are unreliable.", "The onsets share the error of HSE06's gap. In our tests on 19 crystals other than halides to which it gave over 6 eV, HSE06 missed the measured gap, mostly an edge of absorption, by 0.65 eV on average, and was usually too narrow.", "The remaining notes are on the crystal's structure and ground state.", "The gap in r²SCAN is typically 20 to 30% too narrow, by our tests."], "values": {"refractive_index_at_long_wavelengths": 1.62, "electronic_permittivity": 2.63, "refractive_index_at_589_nm": 1.64, "birefringence_at_long_wavelengths": 0.003, "birefringence_at_589_nm": 0.004, "abbe_number": 60, "onset_of_direct_absorption_at_1_per_μm_eV": 6.48, "onset_above_band_gap_eV": 0.15, "onset_of_direct_absorption_at_10_per_μm_eV": 6.72, "direct_absorption_at_589_nm_per_μm": 0, "efficiency_of_an_ideal_solar_cell_0.5_μm_thick_by_direct_absorption_percent": 0.0}, "structure": {"cell": {"a": 5.87, "c": 8.147}, "sites": [["Rb", "1a", 0, 0, 0], ["Rb", "2d", "1/3", "2/3", 0.2566], ["La", "1b", 0, 0, 0.5], ["P", "2d", "1/3", "2/3", 0.7414], ["O", "2d", "1/3", "2/3", 0.9267], ["O", "6i", 0.1901, 0.8099, 0.6733]], "relaxed_in": "r²SCAN", "starting_structure": "a calculated one, made by putting other elements into a structure from the Materials Project or the Crystallography Open Database and relaxing it with the learned potential PET-OMat"}, "ground_state": {"method": "r²SCAN", "program": "dft", "energy_above_hull_meV_per_atom": 42, "magnetic_order": "none"}, "notes_on_the_results": {"notes": ["Every transition is moved up by 0.97 eV, which makes the least direct gap 6.33 eV, as in HSE06. That is also its band gap.", "The transition across r²SCAN's least direct gap, at Γ, is weak: its Kane energy 2|p|²/m is 0.20 eV, as a mean over polarisations (0.30 across c and 0.00 along c). That is summed over the 2 transitions within about 0.03 eV of the lowest. The first transition at that point whose mean Kane energy is 1 eV or more lies 0.39 eV higher.", "The polarisations' onsets lie close together: their spread, from where one reaches 1 per μm to where all do, is 0.03 eV.", "Up to 13 eV, the mean ε₂, smoothed by 0.1 eV, has peaks of 1.5 at 7.7 eV, 2.6 at 9.5 eV and 3.0 at 11.0 eV.", "The remaining notes are on the crystal's structure and ground state.", "The crystal lies 42 meV per atom above another structure of this formula, one built by analogy with a form of K₃LaP₂O₈, in space group P2_1/m."]}, "run_times": {"this_property": ["HSE06 single point with band energies (14 atoms, 36 k-points, bands at 4 k-points): 16 s on 16 vCPUs (AMD EPYC).", "r²SCAN single point with independent-particle optics (14 atoms, 100 k-points, 109 bands, k·p interpolation between the k-points): 41 s on 4 vCPUs (AMD EPYC).", "r²SCAN single point with independent-particle optics (14 atoms, 100 k-points, 1 k-point for the optics, 42 empty bands): 11 s on 4 vCPUs (AMD EPYC).", "Together these used 7.7 vCPU-minutes."]}}